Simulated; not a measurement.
{"formula": "HgF2", "space_group": "Fm-3m", "property": "relaxed structure and ground state", "method": {"name": "vdW-DF3-opt2", "program": "VASP 6.6.1", "in_general": "The crystal is relaxed with density functional theory in VASP, a plane-wave PAW code, using vdW-DF3-opt2, a nonlocal van der Waals functional, with spin. DFT starts from a learned potential's guess (PET-MAD or PET-OMat) where that lies near the starting structure, and from the starting structure too where the guess goes far. A few collinear magnetic orders are tried wherever a moment survives, and the relaxation keeps the starting symmetry unless such an order lowers it. All this is at 0 K, for perfectly ordered crystals, without zero-point energy, spin–orbit coupling or a Hubbard U. VASP gives the energies, forces and stresses, and our own optimiser moves the atoms and the cell, with the stress corrected for the finite cutoff."}, "structure": {"cell": {"a": 5.578}, "sites": [["Hg", "4a", 0, 0, 0], ["F", "8c", 0.25, 0.25, 0.25]], "relaxed_in": "vdW-DF3-opt2", "starting_structure": "a measured one from the Crystallography Open Database", "before_relaxation": {"space_group": "Fm-3m", "cell": {"a": 5.54}, "sites": [["Hg", "4a", 0, 0, 0], ["F", "8c", 0.25, 0.25, 0.25]]}}, "values": {"volume_Å3_per_atom": 14.47, "density_g_per_cm3": 9.13, "formation_energy_eV_per_atom": -1.491, "band_gap_eV": 0.81, "least_direct_gap_eV": 0.81, "magnetic_order": "none"}, "measured": ["Measured at an unlisted temperature: a = 5.540 Å (Ebert and Woitinek, Zeitschrift für anorganische und allgemeine Chemie, 1933; COD 1010580). Cells that old were often given in kX units, and so may be 0.2% too short. The relaxed volume is 2.1% larger."], "notes_on_the_results": {"notes": ["Relaxed HgF₂: space group Fm-3m, 3 atoms in the primitive cell, 14.47 Å³ per atom, 9.13 g/cm³", "Neighbours: Hg has 8 F at 2.42 Å [HgF₈ cube]. F has 4 Hg at 2.42 Å. The shortest Hg–Hg distance is 3.94 Å.", "Formation energy: −1.491 eV per atom, from bcc Hg (space group Im-3m; vdW-DF3-opt2 puts this form 17 meV per atom lower than α-Hg) and F₂ molecules.", "Magnetism: no moments survive from a start with parallel spins.", "Band gap (vdW-DF3-opt2): 0.81 eV, direct, at Γ."]}, "run_times": {"this_calculation": ["VASP, vdW-DF3-opt2 single point, 2 runs (3 atoms): 12 s (5×5×5 k-mesh, spin-polarised, light settings) and 16 s (8×8×8 k-mesh) on 16 vCPUs (Intel Xeon).", "The learned potential PET-OMat, finite-difference Hessian to precondition DFT's relaxation, 2 runs (3 atoms): 13 to 15 s each on 4 vCPUs (Intel Xeon).", "VASP, vdW-DF3-opt2 relaxation, 2 runs (3 atoms, 3 steps): 25 s (6×6×6 k-mesh) and 32 s (432 k-points) on 16 vCPUs.", "VASP, vdW-DF3-opt2 single point with band energies (3 atoms, 432 k-points, bands at 110 k-points): 26 s on 16 vCPUs (Intel Xeon).", "Together these used 31 vCPU-minutes."]}}